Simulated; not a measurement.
{"formula": "La3Nb2P2N4", "space_group": "I4/mmm", "property": "orbital make-up of the electronic states", "method": {"name": "r²SCAN, with Löwdin's projections of the states", "program": "our DFT code", "known_error": "In our tests on 61 crystals, our DFT code and VASP agreed within 0.05 eV on a centre and 1 point on a share nine times in ten, but another choice of orbitals often changes a share by 10 to 60% of itself, and typically moves a centre by 0.1 eV, or by 0.3 for an early metal's d and 0.7 for a metal's p."}, "notes": ["Our DFT code projects the states on free atoms' orbitals, made orthogonal by Löwdin's method, and our own script averages over energy, so counts and shares are approximate.", "A shell's centre is the mean energy of the middle 80% of its filled states, over all its element's atoms, and its marks are the means around their 10% and 90% points. Its count includes its share of the bonds, so a formally empty shell has one too.", "What a shell has below the lowest energy that is counted, as in the 2s bands of N, O and F, is left out, so its count can be short.", "Energies are from the Fermi level, and states are counted down to −12 eV. A shell may have gaps between its marks, so its centre is a mean and needn't be a level. Weight in a distant band can pull a mark far out, and the centre too.", "Densities of states are of both spins, and are converged to about 5%, except beside narrow peaks and in dips. Those at the Fermi level are averaged over about 0.1 eV, so beside a steep edge they take in its tail.", "The rest of the states lies in shells that aren't named, such as most elements' outer s, or in no orbital, as between the atoms. Most metals' empty p shells aren't projected on, so their neighbours' counts and shares take in part of that weight.", "The d shell of La is wide enough to take in part of the neighbours' states, so its weight in the filled states and at the Fermi level can be too high.", "The f shell of La is empty in the free atom, so its count is mixed in from other states, and its weight in the filled states and at the Fermi level depends much on the projection."], "structure": {"cell": {"a": 4.15, "c": 22.219}, "sites": [["La", "2a", 0, 0, 0], ["La", "4e", 0, 0, 0.1645], ["Nb", "4e", 0, 0, 0.4122], ["P", "4e", 0, 0, 0.3034], ["N", "8g", 0, 0.5, 0.0761]], "relaxed_in": "r²SCAN", "starting_structure": "a calculated one from the Alexandria database"}, "values": {"filled_shells": {"La 5d": {"electrons_per_atom": 1.6, "centre_eV": -3.43, "lower_mark_eV": -7.3, "upper_mark_eV": -1.6}, "La 4f": {"electrons_per_atom": 0.2, "centre_eV": -2.38, "lower_mark_eV": -4.6, "upper_mark_eV": -1.0}, "Nb 4d": {"electrons_per_atom": 3.2, "centre_eV": -3.98, "lower_mark_eV": -5.8, "upper_mark_eV": -1.7}, "P 3p": {"electrons_per_atom": 3.7, "centre_eV": -2.65, "lower_mark_eV": -4.0, "upper_mark_eV": -1.3}, "N 2p": {"electrons_per_atom": 4.0, "centre_eV": -3.6, "lower_mark_eV": -5.3, "upper_mark_eV": -1.8}}, "states_at_the_fermi_level_per_eV_per_atom": 0.2, "mean_states_per_eV_per_atom_in_ranges_from_the_fermi_level": {"−1.5 to 0 eV": 0.16, "−0.3 to 0 eV": 0.14, "0 to 0.3 eV": 0.31, "0 to 1.5 eV": 0.44}, "shares_at_the_fermi_level_percent": {"Nb 4d": 47, "La 5d": 20, "P 3p": 14, "La 4f": 7, "N 2p": 6, "the rest": 6}, "states_at_the_fermi_level_per_eV_per_atom_of_its_element": {"La 5d": 0.14, "La 4f": 0.048, "Nb 4d": 0.52, "P 3p": 0.15, "N 2p": 0.033}}, "ground_state": {"method": "r²SCAN", "program": "our DFT code", "energy_above_hull_meV_per_atom": 81, "magnetic_order": "none"}, "notes_on_the_results": {"notes": ["Within 1.5 eV of the Fermi level the density of states, per eV and atom and averaged over about 0.1 eV, is highest (0.71) at +1.05 eV. Within 1.5 eV of the Fermi level it is lowest (0.054) at −0.85 eV."]}, "run_times": {"this_property": ["Our DFT code, r²SCAN single point with density of states (11 atoms, 9×9×9 k-mesh, 16×16×16 k-mesh for the density of states): 15 s on 16 vCPUs (AMD EPYC)."]}}